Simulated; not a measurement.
{"formula": "BaMg2Si2", "space_group": "P4/nmm", "property": "optical response and colour of a metal", "method": {"name": "r²SCAN", "program": "dft", "known_error": "In our tests on 21 metals, its reflectance near 633 nm missed the measured one by 4 percentage points in the median, but by 19 to 28 in copper, TiN and AuAl₂, and in an earlier test by 38 in VN."}, "notes": ["The spectrum is that of independent particles, without local fields or spin–orbit coupling. The free electrons' damping isn't calculated, but taken as 0.1 eV. The transitions between bands are smeared by 0.1 eV, and their lifetimes, which would smooth peaks and dips, are left out.", "A reflectance is a flat surface's at normal incidence, and the colour is that of its mirror reflection in daylight. They and ε are means over polarisations. The film is free-standing and has that mean ε, and the sunlight is AM1.5G. The sphere is far smaller than the wavelength, and a value for a range is a mean over photon energy.", "The lowest plasmon is taken as the first energy at which ε₁ rises through zero with an ε₂ under 2, or under 5 if that zero is sharp. The strongest peak of energy loss can lie far higher. Over 8 eV ε₁ often grazes zero, so the plasmon can be many eV wide, and another zero could have counted. Its energy hasn't been tested against measurement."], "values": {"unscreened_plasma_energy_of_free_electrons_eV": 3.13, "least_unscreened_plasma_energy_over_polarisations_eV": 0.7, "polarisation_of_plasmon_and_onset": "across c", "lowest_plasmon_eV": 12.05, "interband_onset_eV": null, "reflectance_percent": {"450 nm": 50, "550 nm": 45, "633 nm": 43, "650 nm": 42}, "permittivity_at_633_nm": {"ε1": 13, "ε2": 15}, "interband_ε2": {"0.5 eV": 22, "0.75 eV": 5.9, "1 eV": 5.9, "1.25 eV": 7.7, "1.5 eV": 11, "2 eV": 15, "3 eV": 16, "5 eV": 6.3}, "colour_CIELAB": {"L*": 73, "a*": 1, "b*": -4, "C*": 4}, "sunlight_absorbed_by_an_opaque_piece_percent": 55, "daylight_through_a_10_nm_film_percent": 26, "width_of_hyperbolic_range_eV": 0.19, "absorption_of_a_small_sphere_in_water_um2_per_um3": {"400 to 700 nm": 11, "700 to 1350 nm": 6.8}, "mean_interband_ε2_from_800_to_2500_nm": 8.6}, "structure": {"origin_choice": 2, "cell": {"a": 4.653, "c": 22.255}, "sites": [["Ba", "2c", 0.25, 0.25, 0.1273], ["Ba", "2c", 0.25, 0.25, 0.6201], ["Mg", "2a", 0.75, 0.25, 0], ["Mg", "2c", 0.25, 0.25, 0.4363], ["Mg", "4f", 0.75, 0.25, 0.2492], ["Si", "2b", 0.75, 0.25, 0.5], ["Si", "2c", 0.25, 0.25, 0.3144], ["Si", "2c", 0.25, 0.25, 0.8219], ["Si", "2c", 0.25, 0.25, 0.9314]], "relaxed_in": "r²SCAN", "starting_structure": "a guess, made by putting other elements into another crystal's structure, and relaxing or resizing it with learned potentials"}, "ground_state": {"method": "r²SCAN", "program": "dft", "energy_above_hull_meV_per_atom": 24, "magnetic_order": "none"}, "notes_on_the_results": {"notes": ["The free electrons' plasma energy is 3.13 eV (3.8 across c and 0.7 along c). The plasmon is given for light polarised across c, where the crystal conducts best. That polarisation's ε₁ first rises through zero at 1.07 eV, but with an ε₂ of 6.9 that is too damped to count as a plasmon. The lowest zero that is sharp, or has little loss, is the plasmon at 12.05 eV.", "Up to 8 eV, the mean ε₂ of the transitions between bands has a local peak of 19 at 2.7 eV. For light polarised across c, the ε₂ of the transitions between bands is already over 1 at 0.3 eV, the lowest energy that is looked at, so no onset is given. A clear window, in which it stays under 1 just above the plasmon, is looked for only where the plasmon lies under 5 eV.", "At 633 nm, depending on the polarisation, it reflects 41% across c and 48% along c, a contrast of 7 points.", "Between 0.5 and 5 eV, a small sphere of it in water absorbs with its most prominent peak at 0.99 eV, where its cross-section for each volume is 10 μm² per μm³ and ε is −2.7 + 7.0i for the polarisation that absorbs most. By 5 eV that cross-section has risen further, to 82. The sphere's plasmon needs ε₁ near −3.5 and a small ε₂.", "From 0.69 eV to 0.88 eV the crystal is hyperbolic: ε₁ is negative for one polarisation and positive for another, and in both larger in size than ε₂. The loss matters least at 0.71 eV, where ε is −21 + 12i across c and 8.3 + 4.6i along c. Its lower end is set by the positive ε₁, and just beyond it ε is 5.9 + 6.1i along c. Its upper end is set by the negative ε₁, and just beyond it ε is −7.4 + 7.5i across c.", "The remaining notes are on the crystal's structure and ground state.", "The crystal lies 24 meV per atom above another structure of this formula, a measured one (COD 7222654) in space group I4/mmm."]}, "run_times": {"this_property": ["r²SCAN single point with independent-particle optics (20 atoms, 128 k-points, 64-point k-mesh for the optics, 232 bands, k·p interpolation between the k-points): 2.4 min on 4 vCPUs (AMD EPYC)."]}}